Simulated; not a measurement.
{"formula": "La4NiIr2", "space_group": "C2/m", "property": "plasma frequency and Fermi velocity", "method": {"name": "r²SCAN", "program": "The DFT code and BoltzTraP2 26.3.1", "known_error": "In our tests on 28 metals, its plasma frequencies missed the measured ones by 13% in the median and were mostly too high, most of all in the magnets Fe and FeSn, at 1.7 and 2.6 times the measured."}, "notes": ["BoltzTraP2 interpolated the bands from 814 irreducible k-points. The sums over the Fermi surface are at 300 K, without spin–orbit coupling. The plasma frequency is Drude's, unscreened. All electrons are taken to have one mean free path λ, which isn't calculated. Correlations that make electrons heavier are left out."], "values": {"plasma_frequency_eV": 3.23, "rms_fermi_velocity_1e5_m_per_s": 3.72, "resistivity_times_mean_free_path_1e-16_ohm_m2": 18.4, "lowest_plasma_frequency_eV": 2.96, "highest_plasma_frequency_eV": 3.55, "resistivity_times_mean_free_path_along_best_axis_1e-16_ohm_m2": 15.1, "resistivity_times_mean_free_path_along_worst_axis_1e-16_ohm_m2": 21.4}, "structure": {"cell": {"a": 13.97, "b": 4.429, "c": 7.543, "beta": 122.38}, "sites": [["La", "4i", 0.1459, 0, 0.5007], ["La", "4i", 0.3833, 0, 0.0716], ["Ni", "2a", 0, 0, 0], ["Ir", "4i", 0.2212, 0, 0.2199]], "relaxed_in": "r²SCAN", "starting_structure": "a calculated one from the Alexandria database"}, "ground_state": {"method": "r²SCAN", "program": "dft", "energy_above_hull_meV_per_atom": 31, "magnetic_order": "none"}, "notes_on_the_results": {"notes": ["The plasma frequency is 3.55 eV at 6° from [10−1], 3.16 at 26° from the normal to the ab plane and 2.96 along b, with a root mean square of 3.23. On their own k-mesh, these sums have 0.81 states per eV and atom at the Fermi level.", "The resistivity times λ is 15.1 × 10⁻¹⁶ Ω m² at 19° from a, 20.0 at 19° from the normal to the ab plane and 21.4 along b, with a harmonic mean of 18.4."]}, "run_times": {"this_property": ["r²SCAN single point with band energies, 5 runs (7 atoms, 240 k-points): from 10 s (bands at 112 k-points) to 26 s (bands at 814 k-points) on 16 vCPUs (AMD EPYC), summing to 96 s.", "BoltzTraP2, band interpolation and Boltzmann transport, 3 runs (7 atoms, 4 bands): from 3 s (112 irreducible k-points) to 5 s (814 irreducible k-points) on 4 vCPUs (AMD EPYC), summing to 11 s.", "Together these used 26 vCPU-minutes."]}}